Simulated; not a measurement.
{"series": "recombinative desorption, as the site changes (reaction: H* + H* → H₂(g); crystal: Ge; face: (001)-2×1; cover of the other sites: H; strain: strained by +1.5% in its plane)", "what_changes": "the site", "about": "These values are gathered from the members' own records, and the series may have further members that aren't given here. A pair of members is compared in the methods that have both. The methods disagree on it if two put it in opposite orders, each by more than any stated margin, and it's otherwise too close to tell if one is within that margin. Signs are counted likewise. A percentage is null where the mean size is within the margin. Agreement between methods doesn't show that they're right.", "quantities": [{"quantity": "the barrier from the lowest earlier minimum on the surface to the saddle, in eV", "methods_and_checks": ["Plane-wave PAW DFT on slabs in the DFT code, with no zero-point terms. A learned potential proposed the structures, r²SCAN+rVV10 converged them, and any other method is a single point on those. This sort of step missed our check against measurements. Against 6 measured barriers to the desorption of H₂ from Si, Ge and diamond, and of HCl and HBr from Ge, with zero-point terms added and the lowest of our mechanisms for each, r²SCAN+rVV10 was off by 0.33 eV on average (15% of their mean size), and too high in 4. On the same structures the error was 0.34 eV (15%) in HSE06-D3(BJ), 0.43 eV (19%) in rev-vdW-DF2, 0.49 eV (21%) in RPBE. Of 8 differences over 0.3 eV between those cases, r²SCAN+rVV10 had the right sign in 8, and was off by 0.63 eV (39%) on average. Most of the references rest on desorption peaks with an assumed prefactor, and are uncertain by about 15%. The largest misses, on diamond, are each for one mechanism. RPBE has no dispersion term, so can put a state that dispersion binds, as it does a large adsorbed molecule, far too high. The methods' agreement is therefore also counted without it. A value “on a cluster” is a hybrid's on the slab, corrected to the named method on a cluster that is cut from it, and so isn't independent of that hybrid's."], "members": [{"member": "at neighbouring atoms of two dimers in one row (Ge–H and Ge–H)", "r²SCAN+rVV10": 1.69, "HSE06-D3(BJ)": 1.76, "rev-vdW-DF2": 1.38, "RPBE": 1.44, "ωB97M-V on a cluster": 2.24}, {"member": "at the two atoms of one dimer (Ge–H and Ge–H)", "r²SCAN+rVV10": 2.1, "HSE06-D3(BJ)": 2.15, "rev-vdW-DF2": 1.78, "RPBE": 1.86, "ωB97M-V on a cluster": 2.49}, {"member": "with both atoms from the first of two neighbouring top atoms that aren't dimerised (GeH–H and GeH–H)", "note": "Its own record lists a doubt.", "r²SCAN+rVV10": 1.66, "CCSD(T) on a cluster": 1.83, "HSE06-D3(BJ)": 1.73, "rev-vdW-DF2": 1.5, "RPBE": 1.56, "ωB97M-V": 1.83}, {"member": "with one atom from each of two neighbouring top atoms that aren't dimerised (GeH–H and GeH–H)", "r²SCAN+rVV10": 2.05, "HSE06-D3(BJ)": 2.09, "rev-vdW-DF2": 1.8, "RPBE": 1.82}], "agreement": {"margin": 0.03, "all methods but RPBE and ωB97M-V on a cluster and CCSD(T) on a cluster": {"on_each_member's_sign": {"agree": 4, "disagree": 0}, "on_each_pair's_order": {"agree": 4, "disagree": 0, "too_close_to_tell": 2}}, "all methods": {"on_each_member's_sign": {"agree": 4, "disagree": 0}, "on_each_pair's_order": {"agree": 4, "disagree": 0, "too_close_to_tell": 2}}, "HSE06-D3(BJ) against r²SCAN+rVV10": {"on_each_member's_sign": {"agree": 4, "disagree": 0}, "on_each_pair's_order": {"agree": 5, "disagree": 0, "too_close_to_tell": 1}, "mean_difference": 0.0575, "mean_absolute_difference_as_percent_of_the_mean_size": 3.1, "mean_absolute_difference_in_changes_between_members_as_percent_of_their_mean_size": 6.5}, "rev-vdW-DF2 against r²SCAN+rVV10": {"on_each_member's_sign": {"agree": 4, "disagree": 0}, "on_each_pair's_order": {"agree": 4, "disagree": 0, "too_close_to_tell": 2}, "mean_difference": -0.26, "mean_absolute_difference_as_percent_of_the_mean_size": 13.9, "mean_absolute_difference_in_changes_between_members_as_percent_of_their_mean_size": 32.1}, "RPBE against r²SCAN+rVV10": {"on_each_member's_sign": {"agree": 4, "disagree": 0}, "on_each_pair's_order": {"agree": 5, "disagree": 0, "too_close_to_tell": 1}, "mean_difference": -0.205, "mean_absolute_difference_as_percent_of_the_mean_size": 10.9, "mean_absolute_difference_in_changes_between_members_as_percent_of_their_mean_size": 27.4}, "ωB97M-V on a cluster against r²SCAN+rVV10": {"on_each_member's_sign": {"agree": 2, "disagree": 0}, "on_each_pair's_order": {"agree": 1, "disagree": 0}, "mean_difference": 0.47, "mean_absolute_difference_as_percent_of_the_mean_size": 24.8, "mean_absolute_difference_in_changes_between_members_as_percent_of_their_mean_size": 39.0}}}, {"quantity": "the largest rise on the whole way from the reactants to the products, any desorption included, in eV", "methods_and_checks": ["Plane-wave PAW DFT on slabs in the DFT code, with no zero-point terms. A learned potential proposed the structures, r²SCAN+rVV10 converged them, and any other method is a single point on those. This sort of step missed our check against measurements. Against 6 measured barriers to the desorption of H₂ from Si, Ge and diamond, and of HCl and HBr from Ge, with zero-point terms added and the lowest of our mechanisms for each, r²SCAN+rVV10 was off by 0.33 eV on average (15% of their mean size), and too high in 4. On the same structures the error was 0.34 eV (15%) in HSE06-D3(BJ), 0.43 eV (19%) in rev-vdW-DF2, 0.49 eV (21%) in RPBE. Of 8 differences over 0.3 eV between those cases, r²SCAN+rVV10 had the right sign in 8, and was off by 0.63 eV (39%) on average. Most of the references rest on desorption peaks with an assumed prefactor, and are uncertain by about 15%. The largest misses, on diamond, are each for one mechanism. RPBE has no dispersion term, so can put a state that dispersion binds, as it does a large adsorbed molecule, far too high. The methods' agreement is therefore also counted without it. A value “on a cluster” is a hybrid's on the slab, corrected to the named method on a cluster that is cut from it, and so isn't independent of that hybrid's."], "members": [{"member": "at neighbouring atoms of two dimers in one row (Ge–H and Ge–H)", "r²SCAN+rVV10": 1.69, "HSE06-D3(BJ)": 1.76, "rev-vdW-DF2": 1.38, "RPBE": 1.44, "ωB97M-V on a cluster": 2.24}, {"member": "at the two atoms of one dimer (Ge–H and Ge–H)", "r²SCAN+rVV10": 2.1, "HSE06-D3(BJ)": 2.15, "rev-vdW-DF2": 1.78, "RPBE": 1.86, "ωB97M-V on a cluster": 2.49}, {"member": "with both atoms from the first of two neighbouring top atoms that aren't dimerised (GeH–H and GeH–H)", "note": "Its own record lists a doubt.", "r²SCAN+rVV10": 1.66, "CCSD(T) on a cluster": 1.83, "HSE06-D3(BJ)": 1.73, "rev-vdW-DF2": 1.5, "RPBE": 1.56, "ωB97M-V": 1.83}, {"member": "with one atom from each of two neighbouring top atoms that aren't dimerised (GeH–H and GeH–H)", "r²SCAN+rVV10": 2.05, "HSE06-D3(BJ)": 2.09, "rev-vdW-DF2": 1.8, "RPBE": 1.82}], "agreement": {"margin": 0.03, "all methods but RPBE and ωB97M-V on a cluster and CCSD(T) on a cluster": {"on_each_member's_sign": {"agree": 4, "disagree": 0}, "on_each_pair's_order": {"agree": 4, "disagree": 0, "too_close_to_tell": 2}}, "all methods": {"on_each_member's_sign": {"agree": 4, "disagree": 0}, "on_each_pair's_order": {"agree": 4, "disagree": 0, "too_close_to_tell": 2}}, "HSE06-D3(BJ) against r²SCAN+rVV10": {"on_each_member's_sign": {"agree": 4, "disagree": 0}, "on_each_pair's_order": {"agree": 5, "disagree": 0, "too_close_to_tell": 1}, "mean_difference": 0.0575, "mean_absolute_difference_as_percent_of_the_mean_size": 3.1, "mean_absolute_difference_in_changes_between_members_as_percent_of_their_mean_size": 6.5}, "rev-vdW-DF2 against r²SCAN+rVV10": {"on_each_member's_sign": {"agree": 4, "disagree": 0}, "on_each_pair's_order": {"agree": 4, "disagree": 0, "too_close_to_tell": 2}, "mean_difference": -0.26, "mean_absolute_difference_as_percent_of_the_mean_size": 13.9, "mean_absolute_difference_in_changes_between_members_as_percent_of_their_mean_size": 32.1}, "RPBE against r²SCAN+rVV10": {"on_each_member's_sign": {"agree": 4, "disagree": 0}, "on_each_pair's_order": {"agree": 5, "disagree": 0, "too_close_to_tell": 1}, "mean_difference": -0.205, "mean_absolute_difference_as_percent_of_the_mean_size": 10.9, "mean_absolute_difference_in_changes_between_members_as_percent_of_their_mean_size": 27.4}, "ωB97M-V on a cluster against r²SCAN+rVV10": {"on_each_member's_sign": {"agree": 2, "disagree": 0}, "on_each_pair's_order": {"agree": 1, "disagree": 0}, "mean_difference": 0.47, "mean_absolute_difference_as_percent_of_the_mean_size": 24.8, "mean_absolute_difference_in_changes_between_members_as_percent_of_their_mean_size": 39.0}}}, {"quantity": "the reaction energy, in eV", "methods_and_checks": ["Plane-wave PAW DFT on slabs in the DFT code, with no zero-point terms. A learned potential proposed the structures, r²SCAN+rVV10 converged them, and any other method is a single point on those. This sort of step missed our check against measurements. Against 6 measured barriers to the desorption of H₂ from Si, Ge and diamond, and of HCl and HBr from Ge, with zero-point terms added and the lowest of our mechanisms for each, r²SCAN+rVV10 was off by 0.33 eV on average (15% of their mean size), and too high in 4. On the same structures the error was 0.34 eV (15%) in HSE06-D3(BJ), 0.43 eV (19%) in rev-vdW-DF2, 0.49 eV (21%) in RPBE. Of 8 differences over 0.3 eV between those cases, r²SCAN+rVV10 had the right sign in 8, and was off by 0.63 eV (39%) on average. Most of the references rest on desorption peaks with an assumed prefactor, and are uncertain by about 15%. The largest misses, on diamond, are each for one mechanism. RPBE has no dispersion term, so can put a state that dispersion binds, as it does a large adsorbed molecule, far too high. The methods' agreement is therefore also counted without it. A value “on a cluster” is a hybrid's on the slab, corrected to the named method on a cluster that is cut from it, and so isn't independent of that hybrid's."], "members": [{"member": "at neighbouring atoms of two dimers in one row (Ge–H and Ge–H)", "r²SCAN+rVV10": 1.63, "HSE06-D3(BJ)": 1.68, "rev-vdW-DF2": 1.37, "RPBE": 1.26}, {"member": "at the two atoms of one dimer (Ge–H and Ge–H)", "r²SCAN+rVV10": 1.4, "HSE06-D3(BJ)": 1.4, "rev-vdW-DF2": 0.97, "RPBE": 0.87, "ωB97M-V on a cluster": 1.51}, {"member": "with both atoms from the first of two neighbouring top atoms that aren't dimerised (GeH–H and GeH–H)", "note": "Its own record lists a doubt.", "r²SCAN+rVV10": 0.93, "CCSD(T) on a cluster": 1.16, "HSE06-D3(BJ)": 0.96, "rev-vdW-DF2": 0.59, "RPBE": 0.46, "ωB97M-V": 1.13}, {"member": "with one atom from each of two neighbouring top atoms that aren't dimerised (GeH–H and GeH–H)", "r²SCAN+rVV10": -0.01, "HSE06-D3(BJ)": 0.03, "rev-vdW-DF2": -0.11, "RPBE": -0.27, "ωB97M-V on a cluster": 0.08}], "agreement": {"margin": 0.03, "all methods but RPBE and ωB97M-V on a cluster and CCSD(T) on a cluster": {"on_each_member's_sign": {"agree": 3, "disagree": 0, "too_close_to_tell": 1}, "on_each_pair's_order": {"agree": 6, "disagree": 0}}, "all methods": {"on_each_member's_sign": {"agree": 3, "disagree": 1}, "on_each_pair's_order": {"agree": 6, "disagree": 0}}, "HSE06-D3(BJ) against r²SCAN+rVV10": {"on_each_member's_sign": {"agree": 3, "disagree": 0, "too_close_to_tell": 1}, "on_each_pair's_order": {"agree": 6, "disagree": 0}, "mean_difference": 0.03, "mean_absolute_difference_as_percent_of_the_mean_size": 3.0, "mean_absolute_difference_in_changes_between_members_as_percent_of_their_mean_size": 3.0}, "rev-vdW-DF2 against r²SCAN+rVV10": {"on_each_member's_sign": {"agree": 3, "disagree": 0, "too_close_to_tell": 1}, "on_each_pair's_order": {"agree": 6, "disagree": 0}, "mean_difference": -0.282, "mean_absolute_difference_as_percent_of_the_mean_size": 28.5, "mean_absolute_difference_in_changes_between_members_as_percent_of_their_mean_size": 19.9}, "RPBE against r²SCAN+rVV10": {"on_each_member's_sign": {"agree": 3, "disagree": 0, "too_close_to_tell": 1}, "on_each_pair's_order": {"agree": 6, "disagree": 0}, "mean_difference": -0.407, "mean_absolute_difference_as_percent_of_the_mean_size": 41.1, "mean_absolute_difference_in_changes_between_members_as_percent_of_their_mean_size": 16.9}, "ωB97M-V on a cluster against r²SCAN+rVV10": {"on_each_member's_sign": {"agree": 1, "disagree": 0, "too_close_to_tell": 1}, "on_each_pair's_order": {"agree": 1, "disagree": 0}, "mean_difference": 0.1, "mean_absolute_difference_as_percent_of_the_mean_size": 14.2, "mean_absolute_difference_in_changes_between_members_as_percent_of_their_mean_size": 1.4}}}]}